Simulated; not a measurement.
{"formula": "CuMnCl6", "space_group": "C2/m", "property": "relaxed structure and formation energy", "method": {"name": "r²SCAN+U+rVV10 (U = 3 eV on Cu and 1.7 eV on Mn)", "program": "dft", "known_error": "On oxides, oxysalts and halides of mono- and divalent Cu in our tests, each left out of the fit of its elements' energies, it missed measured formation enthalpies by 0.02 eV per atom on average. Its competing phases and elements may have used any of our builds. Put on one zero, their energies agreed within 0.13 meV per atom in nine of ten, but about one magnetic run in fifty ended in another state."}, "notes": ["The hull is built from a list of measured and predicted phases of these elements, in the same method. Most of those were relaxed by a learned potential and then loosely by DFT, which in a few left the potential's cell as it was.", "The energies of the metals with a U, and of O₂, F₂ and Cl₂, each have a shift that is fitted to measured formation enthalpies.", "A label such as Cl1 counts that element's sites, in the structure's order.", "The formation energy is relative to Cu's fitted energy, Mn's fitted energy and Cl₂'s fitted energy.", "Our list of phases has no other structure of this formula, so none was compared.", "In our tests on five chlorides and bromides, the gap in r²SCAN with a U was up to 1.5 eV too narrow.", "r²SCAN+U+rVV10 can choose the wrong magnetic order, or give one to a crystal that really has none.", "Where Cu is beyond divalent, the gap and the moments can be false: r²SCAN with a U gave both to LaCuO₃, whose films are paramagnetic metals (Wang et al., arXiv:2504.07369, 2025)."], "caution": "Some of these results are doubtful; see the notes after them.", "structure": {"cell": {"a": 6.115, "b": 10.336, "c": 5.942, "beta": 98.76}, "sites": [["Cu", "2a", 0, 0, 0], ["Mn", "2c", 0, 0, 0.5], ["Cl", "4i", 0.3257, 0, 0.7406], ["Cl", "8j", 0.1301, 0.1524, 0.2704]], "relaxed_in": "r²SCAN+U+rVV10 (U = 3 eV on Cu and 1.7 eV on Mn)", "before_relaxation": {"source": "a calculated one from the Alexandria database", "space_group": "C2/m", "cell": {"a": 6.597, "b": 11.291, "c": 6.105, "beta": 105.32}, "sites": [["Cu", "2a", 0, 0, 0], ["Mn", "2c", 0, 0, 0.5], ["Cl", "4i", 0.3163, 0, 0.7491], ["Cl", "8j", 0.1117, 0.1396, 0.2806]]}}, "values": {"formation_energy_eV_per_atom": -0.839, "energy_above_hull_meV_per_atom": 70, "band_gap_eV": 0.71, "gap_is_direct": false, "least_direct_gap_eV": 0.88, "density_g_per_cm3": 2.96, "volume_Å3_per_atom": 23.2, "magnetic_order": "ferrimagnetic", "kind_of_order_is_decided_in_this_method": false, "net_moment_μB_per_formula_unit": 2.0, "dimensions_of_bonding": 1, "is_polar": false, "nearest_neighbours_Å": {"Mn–Cl": 2.27, "Cu–Cl": 2.3}, "neighbours": {"Cu": "6 Cl (4 at 2.30 and 2 at 2.70 Å) and 2 Mn at 2.97 Å [CuCl₆ octahedron, uneven bonds, angles 79 to 101°]", "Mn": "6 Cl (2 at 2.27 and 4 at 2.30 Å) and 2 Cu at 2.97 Å [MnCl₆ octahedron, angles 86 to 94°]", "Cl1": "1 Mn at 2.27 Å and 1 Cu at 2.70 Å (Mn–Cl–Cu 73°)", "Cl2": "1 Mn at 2.30 Å and 1 Cu at 2.30 Å (Mn–Cl–Cu 80°)"}, "lowest_mixture_of_other_formulas": [{"formula": "MnCl3", "space_group": "P-1", "share_of_atoms": 0.5, "formation_energy_eV_per_atom": -1.253, "structure_is_by_analogy": true}, {"formula": "CuCl2", "space_group": "C2/m", "share_of_atoms": 0.375, "formation_energy_eV_per_atom": -0.754, "structure_is_from": "the Materials Project"}, {"formula": "Cl2", "share_of_atoms": 0.125}], "energy_above_that_mixture_meV_per_atom": 70}, "notes_on_the_results": {"notes": ["DFT reaches this structure both by itself and after a learned potential has taken the relaxation's first steps. No distortion of lower symmetry was looked for, except any that an order of spins or orbitals brings, so the crystal may be unstable against one.", "Through its 6 Cl, Cu shares faces with 2 Mn. Through its 6 Cl, Mn shares faces with 2 Cu.", "The strongest bonds, judged by their lengths, form chains, and the shortest contact between those is Cl–Cl at 3.47 Å.", "The magnetic order is undecided, since the lowest states are too close to rank with confidence.", "The gap depends on the order: in r²SCAN+U+rVV10 and on the same k-points, another state, with opposed spins and no net moment, has a gap that is 0.08 eV wider.", "Occupations of the d shells' natural orbitals, out of 1 for each spin, with U = 3 eV on Cu and 1.7 eV on Mn: Cu, majority 1.00 × 3, 0.99 × 2 and minority 1.00 × 2, 0.99 × 2, 0.46; Mn, majority 1.00 × 3, 0.66, 0.64 and minority 0.34, 0.30, 0.11, 0.10, 0.08.", "The electrons with a U may settle in several states, and this is the lowest that a search found in this cell.", "The band gap is indirect, from a point near k = (0.59, 0.01, 0.03) to a point near k = (0, 0.76, 0.5). Both edges of the gap belong to the majority spin. The least direct gap within one spin lies at the zone-boundary point k = (0.5, 0.5, 0). Here k is in the reciprocal axes of the conventional cell."]}, "run_times": {"relaxation_and_ground_state": ["The learned potential PET-OMat, first guess at the structure, which DFT may not use (8 atoms): 7 s on 4 vCPUs (AMD EPYC).", "r²SCAN+U+rVV10 single point, 9 runs (8 atoms, spin-polarised): from 11 s (30 k-points, light settings) to 29 s (40 k-points) on 4 vCPUs (Intel Xeon), summing to 3.0 min.", "r²SCAN+U+rVV10 single point, 18 runs (spin-polarised): from 7 s (8 atoms, 160 k-points, light settings) to 28 s (16 atoms, 75 k-points, light settings) on 16 vCPUs, summing to 4.1 min.", "r²SCAN+U+rVV10 search for the lowest filling of the orbitals, 3 runs (8 atoms, 18 k-points, spin-polarised, light settings): 21 to 39 s each on 4 vCPUs (Intel Xeon), summing to 95 s.", "r²SCAN+U+rVV10 relaxation, 7 runs (spin-polarised): from 5 s (8 atoms, 60 k-points, 2 steps) to 46 s (16 atoms, 126 k-points, 5 steps) on 16 vCPUs, summing to 2.4 min.", "r²SCAN+U+rVV10 single point with band energies, 3 runs (8 atoms, 252 k-points, spin-polarised): from 21 s (bands at 212 k-points) to 26 s (bands at 15 k-points) on 16 vCPUs (Intel Xeon), summing to 68 s.", "Together these used 2.4 vCPU-hours."]}}